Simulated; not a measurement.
{"formula": "ZnV2O6", "space_group": "Amm2", "property": "refractive index and optical absorption", "method": {"name": "r²SCAN by independent particles, moved to HSE06's gap, without excitons, local fields, phonons or spin–orbit coupling", "program": "dft", "known_error": "In our tests on 54 crystals with direct gaps over 1.2 eV, it missed the refractive index measured below the gap by 3% on average, while Abbe numbers were about a quarter too high, and absorption near the edge was often only half the measured."}, "notes": ["The onsets share the error of HSE06's gap. In our tests on 25 oxides of early transition metals to which it gave 2 to 4 eV, HSE06 missed the measured gap, mostly an edge of absorption, by 0.4 eV on average, and was usually too wide.", "The remaining notes are on the crystal's structure and ground state.", "The gap in r²SCAN is typically 20 to 30% too narrow, by our tests."], "caution": "The crystal's structure or ground state is in some doubt; see the notes after the results.", "structure": {"cell": {"a": 5.144, "b": 5.38, "c": 9.646}, "sites": [["Zn", "2a", 0, 0, 0], ["V", "2a", 0, 0, 0.3695], ["V", "2b", 0.5, 0, 0.4938], ["O", "2a", 0, 0, 0.1995], ["O", "2b", 0.5, 0, 0.6566], ["O", "8f", 0.2426, 0.2236, 0.4341]], "relaxed_in": "r²SCAN", "starting_structure": "a calculated one from the Alexandria database"}, "values": {"refractive_index_at_long_wavelengths": 1.98, "electronic_permittivity": 3.93, "refractive_index_at_589_nm": 2.05, "refractive_index_at_589_nm_by_polarisation": {"along a": 2.09, "along b": 1.96, "along c": 2.09}, "birefringence_at_long_wavelengths": 0.133, "birefringence_at_589_nm": 0.13, "abbe_number": 19, "onset_of_direct_absorption_at_1_per_μm_eV": 3.66, "onset_above_band_gap_eV": 0.35, "onset_of_direct_absorption_at_10_per_μm_eV": 3.94, "direct_absorption_at_589_nm_per_μm": 0, "efficiency_of_an_ideal_solar_cell_0.5_μm_thick_by_direct_absorption_percent": 0.9}, "ground_state": {"method": "r²SCAN", "program": "dft", "energy_above_hull_meV_per_atom": 82, "magnetic_order": "none"}, "notes_on_the_results": {"notes": ["Every transition is moved up by 1.36 eV, which makes the least direct gap 3.33 eV, as in HSE06. The band gap in HSE06 is 3.30 eV, and without phonons nothing is absorbed between the two.", "The transition across r²SCAN's least direct gap, at Γ, is forbidden or nearly so: its Kane energy 2|p|²/m is under 0.01 eV. The first transition at that point whose mean Kane energy is 1 eV or more lies 2.56 eV higher.", "Direct absorption that is under 1 per μm, but can still matter in a thick piece, begins at the least direct gap of 3.33 eV.", "Some polarisation reaches 1 per μm at 3.56 eV, and at 4.24 eV all of them do, a spread of 0.68 eV. By axis, it is first reached at 3.56 eV along a, 3.60 eV along b and 4.24 eV along c.", "Up to 10 eV, the mean ε₂, smoothed by 0.1 eV, has 6 peaks, of which the lowest in energy and the most prominent are 1.3 at 4.0 eV, 5.8 at 6.2 eV, 5.6 at 7.3 eV and 5.6 at 8.7 eV.", "The remaining notes are on the crystal's structure and ground state.", "Another structure of this formula, one from the Materials Project in space group C2/m, lies 77 meV per atom below the crystal."]}, "run_times": {"this_property": ["HSE06 single point with band energies (9 atoms, 90 k-points, bands at 3 k-points): 16 s on 16 vCPUs (AMD EPYC).", "r²SCAN single point with independent-particle optics (9 atoms, 128 k-points, 64-point k-mesh for the optics, 76 bands, k·p interpolation between the k-points): 37 s on 4 vCPUs (AMD EPYC).", "r²SCAN single point with independent-particle optics (9 atoms, 128 k-points, 1 k-point for the optics, 24 empty bands): 17 s on 4 vCPUs (AMD EPYC).", "Together these used 7.9 vCPU-minutes."]}}